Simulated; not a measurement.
{"formula": "YMgGa", "space_group": "P-62m", "property": "Bader charges", "method": {"name": "r²SCAN, with Bader's analysis of the density", "program": "our DFT code", "known_error": "In our tests on over 100 crystals, our DFT code's and VASP's mean charges of an element differed by 0.01 e in the median, and by about 0.3 e at most, in perchlorates, where our DFT code's match a calculation with all the electrons."}, "notes": ["Sites are numbered by element in the order of the structure's list, and are given only where an element's atoms differ by 0.05 e or more.", "A Bader charge is not an oxidation state: in a salt it's usually smaller, and in an alloy it also counts how the atoms share the space.", "Our own script averages the atoms' charges, and gives any maximum of the density on a bond between two like atoms of a non-metal or metalloid to those atoms.", "Electrons between the atoms, as in an electride, count as an atom's unless the density has a maximum there."], "structure": {"cell": {"a": 7.268, "c": 4.424}, "sites": [["Y", "3f", 0.4259, 0, 0], ["Mg", "3g", 0.7569, 0, 0.5], ["Ga", "1a", 0, 0, 0], ["Ga", "2d", "1/3", "2/3", 0.5]], "relaxed_in": "r²SCAN", "starting_structure": "a measured one from the Crystallography Open Database"}, "values": {"mean_charges_e": {"Y": 1.51, "Mg": 1.38, "Ga": -2.89}, "charges_of_unlike_sites_e": {"Ga1": -3.17, "Ga2": -2.75}, "mean_basin_volumes_Å3": {"Y": 18.2, "Mg": 8.0, "Ga": 41.2}}, "ground_state": {"method": "r²SCAN", "program": "our DFT code", "energy_above_hull_meV_per_atom": 0, "magnetic_order": "none"}, "run_times": {"this_property": ["Our DFT code, r²SCAN single point with Bader charges (9 atoms, 539 k-points): 36 s on 4 vCPUs (Intel Xeon)."]}}